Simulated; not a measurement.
{"formula": "C8H11FN6O7", "space_group": "Cc", "property": "Bader charges", "method": {"name": "r²SCAN+rVV10, with Bader's analysis of the density", "program": "our DFT code", "known_error": "In our tests on over 100 crystals, our DFT code's and VASP's mean charges of an element differed by 0.01 e in the median, and by about 0.3 e at most, in perchlorates, where our DFT code's match a calculation with all the electrons."}, "notes": ["Sites are numbered by element in the order of the structure's list, and are given only where an element's atoms differ by 0.05 e or more.", "A Bader charge is not an oxidation state: in a salt it's usually smaller, and in an alloy it also counts how the atoms share the space.", "Our own script averages the atoms' charges, and gives any maximum of the density on a bond between two like atoms of a non-metal or metalloid to those atoms.", "The remaining notes are on the crystal's structure and ground state.", "In a crystal of molecules, the gap in r²SCAN+rVV10 was typically 35 to 45% narrower than by G₀W₀ in our tests."], "caution": "The crystal's structure or ground state is in some doubt; see the notes after the results.", "structure": {"cell": {"a": 9.589, "b": 27.719, "c": 4.686, "beta": 110.09}, "sites": [["C", "4a", 0, 0.0677, 0], ["C", "4a", 0.037, 0.152, 0.9634], ["C", "4a", 0.1004, 0.0682, 0.2846], ["C", "4a", 0.1232, 0.2845, 0.1992], ["C", "4a", 0.1481, 0.3316, 0.2979], ["C", "4a", 0.173, 0.112, 0.4128], ["C", "4a", 0.2439, 0.3413, 0.6057], ["C", "4a", 0.2868, 0.2539, 0.669], ["H", "4a", 0.0488, 0.2758, -0.0275], ["H", "4a", 0.1706, 0.2111, 0.3069], ["H", "4a", 0.224, 0.4423, 0.662], ["H", "4a", 0.2094, 0.4936, 0.5084], ["H", "4a", 0.3071, 0.0832, 0.82], ["H", "4a", 0.3135, 0.1465, 0.7749], ["H", "4a", 0.3841, 0.306, 0.9891], ["H", "4a", 0.3761, 0.0101, 0.1833], ["H", "4a", 0.3953, 0.3897, 0.1211], ["H", "4a", 0.4396, 0.4644, 0.3944], ["H", "4a", 0.5022, 0.0307, 0.0883], ["O", "4a", 0.1055, 0.4113, 0.1658], ["O", "4a", 0.21, 0.4766, 0.6929], ["O", "4a", 0.2746, 0.3808, 0.7356], ["O", "4a", 0.3495, 0.22, 0.8277], ["O", "4a", 0.3943, 0.0269, 0.0149], ["O", "4a", 0.4877, 0.1431, 0.3388], ["O", "4a", 0.5029, 0.3094, 0.3152], ["N", "4a", 0.0755, 0.369, 0.0887], ["N", "4a", 0.1361, 0.1523, 0.2465], ["N", "4a", 0.1899, 0.2478, 0.3748], ["N", "4a", 0.2709, 0.1137, 0.6922], ["N", "4a", 0.3066, 0.3006, 0.7673], ["N", "4a", 0.4706, 0.3907, 0.3388], ["F", "4a", 0.129, 0.0284, 0.4582]], "relaxed_in": "r²SCAN+rVV10", "starting_structure": "a measured one from the Crystallography Open Database"}, "values": {"mean_charges_e": {"C": 1.09, "H": 0.51, "O": -1.03, "N": -1.06, "F": -0.68}, "charges_of_unlike_sites_e": {"C1": 0.54, "C2": 1.95, "C3": 0.57, "C4": 0.6, "C5": 0.34, "C6": 1.24, "C7": 1.48, "C8": 2.0, "H1": 0.19, "H2": 0.56, "H3": 0.64, "H4": 0.65, "H5": 0.53, "H6": 0.5, "H7": 0.57, "H8": 0.63, "H9": 0.53, "H10": 0.15, "H11": 0.61, "O1": -0.49, "O2": -1.28, "O3": -1.24, "O4": -1.23, "O5": -1.24, "O6": -0.5, "O7": -1.27, "N1": 0.33, "N2": -1.33, "N3": -1.35, "N4": -1.32, "N5": -1.36, "N6": -1.35}, "mean_basin_volumes_Å3": {"C": 6.7, "H": 2.7, "O": 17.0, "N": 12.6, "F": 14.2}}, "ground_state": {"method": "r²SCAN+rVV10", "program": "our DFT code", "energy_above_hull_meV_per_atom": 228, "magnetic_order": "none"}, "notes_on_the_results": {"notes": ["The remaining notes are on the crystal's structure and ground state.", "Its volume ends 8% smaller and its cell's a ends 6% shorter than in the measured structure from which it began. The calculation leaves out thermal and zero-point expansion."]}, "run_times": {"this_property": ["Our DFT code, r²SCAN+rVV10 single point with Bader charges (66 atoms, 64 k-points): 38 s on 16 vCPUs (AMD EPYC)."]}}